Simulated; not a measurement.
{"formula": "GaAlBi", "space_group": "P2_1/m", "property": "relaxed structure and formation energy", "method": {"name": "r²SCAN", "program": "our DFT code", "known_error": "On compounds other than oxides and halides in our tests, it missed measured formation enthalpies by 0.06 eV per atom and volumes by 1.6% on average. Its competing phases and elements may have used any of our builds. Put on one zero, their energies agreed within 0.13 meV per atom in nine of ten, but about one magnetic run in fifty ended in another state."}, "notes": ["The values with spin–orbit coupling rest on a further run, with no atom moved. All the others leave it out. In our tests on six compounds, our DFT code and VASP differed by 0.01 eV per atom on average in the coupling's effect on the formation energy.", "The hull is built from a list of measured and predicted phases of these elements, in the same method. Most of those were relaxed by a learned potential and then loosely by DFT, which in a few left the potential's cell as it was.", "Without spin–orbit coupling, which lowers free atoms of Tl, Pb, Bi and Po, the cohesive energy is too high.", "The states at the Fermi level are averaged over about 0.1 eV.", "The formation energy is relative to α-Ga, fcc Al and rhombohedral Bi.", "Our list of phases has no other structure of this formula, so none was compared."], "structure": {"cell": {"a": 5.375, "b": 4.158, "c": 6.493, "beta": 104.78}, "sites": [["Ga", "2e", 0.1522, 0.25, 0.0588], ["Al", "2e", 0.6643, 0.25, 0.1322], ["Bi", "2e", 0.2648, 0.25, 0.5187]], "relaxed_in": "r²SCAN", "before_relaxation": {"source": "a calculated one from the Alexandria database", "space_group": "P2_1/m", "cell": {"a": 5.329, "b": 4.342, "c": 6.552, "beta": 107.94}, "sites": [["Ga", "2e", 0.1565, 0.25, 0.0477], ["Al", "2e", 0.6829, 0.25, 0.1423], ["Bi", "2e", 0.2695, 0.25, 0.5179]]}}, "values": {"formation_energy_eV_per_atom": 0.138, "energy_above_hull_meV_per_atom": 155, "cohesive_energy_eV_per_atom": 2.77, "band_gap_eV": 0.0, "states_at_fermi_level_per_eV_per_atom": 0.35, "unenhanced_sommerfeld_coefficient_mJ_per_K2_per_mol_of_atoms": 0.83, "density_g_per_cm3": 7.24, "volume_Å3_per_atom": 23.38, "magnetic_order": "none", "formation_energy_with_spin_orbit_eV_per_atom": 0.152, "band_gap_with_spin_orbit_eV": 0.0, "states_at_fermi_level_with_spin_orbit_per_eV_per_atom": 0.4, "dimensions_of_bonding": 3, "is_polar": false, "nearest_neighbours_Å": {"Ga–Ga": 2.64, "Ga–Al": 2.67, "Ga–Bi": 2.89}, "neighbours": {"Ga": "2 Ga at 2.64 Å, 4 Al (1 at 2.67, 2 at 2.73 and 1 at 2.78 Å) and 1 Bi at 2.89 Å", "Al": "4 Ga (1 at 2.67, 2 at 2.73 and 1 at 2.78 Å), 2 Al at 2.97 Å and 3 Bi (2 at 3.03 and 1 at 3.55 Å)", "Bi": "1 Ga at 2.89 Å, 3 Al (2 at 3.03 and 1 at 3.55 Å) and 4 Bi (2 at 3.33 and 2 at 3.48 Å)"}, "lowest_mixture_of_other_formulas": [{"formula": "GaBi", "space_group": "F-43m", "share_of_atoms": 0.667, "formation_energy_eV_per_atom": -0.025, "structure_is_from": "the Materials Project"}, {"formula": "Al", "share_of_atoms": 0.333}], "energy_above_that_mixture_meV_per_atom": 155}, "notes_on_the_results": {"notes": ["DFT reaches this structure both by itself and after a learned potential has taken the relaxation's first steps. No distortion of lower symmetry was looked for, except any that an order of spins or orbitals brings, so the crystal may be unstable against one.", "No moments survive from a start with parallel spins."]}, "run_times": {"relaxation_and_ground_state": ["The learned potential PET-MAD, first guess at the structure, which DFT may not use (6 atoms): 9 s on 4 vCPUs (Intel Xeon).", "Our DFT code, r²SCAN single point, 5 runs (6 atoms): from 7 s (240 k-points, light settings) to 15 s (648 k-points) on 4 vCPUs (AMD EPYC), summing to 54 s.", "Our DFT code, r²SCAN relaxation, 2 runs (6 atoms, 8 steps): 11 s (280 k-points) and 28 s (648 k-points) on 16 vCPUs (AMD EPYC).", "Our DFT code, r²SCAN relaxation (6 atoms, 96 k-points, 8 steps): 15 s on 4 vCPUs (AMD EPYC).", "Our DFT code, r²SCAN single point with band energies (6 atoms, 300 k-points, bands at 420 k-points): 7 s on 16 vCPUs (AMD EPYC).", "Our DFT code, r²SCAN single point with density of states (6 atoms, 150 k-points, 1,200-point k-mesh for the density of states): 9 s on 16 vCPUs (AMD EPYC).", "Our DFT code, r²SCAN+SOC single point with density of states (6 atoms, 150 k-points, 1,200-point k-mesh for the density of states): 16 s on 16 vCPUs (AMD EPYC).", "Together these used 24 vCPU-minutes."]}}